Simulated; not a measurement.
{"formula": "Ba2Pt4AgSn3", "space_group": "P-4m2", "property": "electric field gradients and quadrupole couplings", "method": {"name": "r²SCAN", "program": "dft", "known_error": "These runs use's own PAW data, which differ from the ground state's."}, "notes": ["The gradients are for atoms at rest. Vzz is the tensor's principal value of largest size. A coupling is the size of eQVzz/h, for the isotope's tabulated quadrupole moment Q (Stone, IAEA, INDC(NDS)-0833, 2021). A site's number counts its element's sites in the structure's order.", "Spin–orbit coupling is left out, which can move the gradients at and beside Pt and Sn. In our tests it moved some heavy elements' by next to nothing, and Bi's in Bi₂Se₃ by over half."], "caution": "Some of these results are doubtful; see the notes after them.", "structure": {"cell": {"a": 4.722, "c": 10.752}, "sites": [["Ba", "2g", 0, 0.5, 0.2522], ["Pt", "1a", 0, 0, 0], ["Pt", "1b", 0.5, 0.5, 0], ["Pt", "2g", 0, 0.5, 0.632], ["Ag", "1c", 0.5, 0.5, 0.5], ["Sn", "1d", 0, 0, 0.5], ["Sn", "2g", 0, 0.5, 0.8804]], "relaxed_in": "r²SCAN", "starting_structure": "a calculated one from the Alexandria database"}, "values": {"sites": {"Ba": {"Vzz_1e21_V_per_m2": -2.18, "asymmetry": 0.17, "isotope": "137Ba", "quadrupole_coupling_size_MHz": 12.4, "highest_NQR_line_MHz": 6.25}, "Pt1": {"Vzz_1e21_V_per_m2": 10.4, "asymmetry": 0.0, "Vzz_axis": "along c"}, "Pt2": {"Vzz_1e21_V_per_m2": 10.1, "asymmetry": 0.0, "Vzz_axis": "along c"}, "Pt3": {"Vzz_1e21_V_per_m2": 10.8, "asymmetry": 0.56, "Vzz_axis": "at right angles to c"}, "Ag": {"Vzz_1e21_V_per_m2": 4.23, "asymmetry": 0.0}, "Sn1": {"Vzz_1e21_V_per_m2": -8.59, "asymmetry": 0.0}, "Sn2": {"Vzz_1e21_V_per_m2": -4.17, "asymmetry": 0.27}}}, "ground_state": {"method": "r²SCAN", "program": "dft", "energy_above_hull_meV_per_atom": 38, "magnetic_order": "none"}, "notes_on_the_results": {"notes": ["By Löwdin's projections in the DFT code, Pt1's d orbitals hold 9.12 electrons, and dxy + dx²−y² − (dxz + dyz)/2 − dz² is −0.05, with z along the axis of Vzz; Pt2's d orbitals hold 9.13 electrons, and dxy + dx²−y² − (dxz + dyz)/2 − dz² is −0.04, with z along the axis of Vzz; Pt3's d orbitals hold 9.17 electrons, and dxy + dx²−y² − (dxz + dyz)/2 − dz² is −0.12, with z along the axis of Vzz. These counts move charge from anions to cations, so they compare only between sites with like neighbours, and to about 0.03 electron. A positive imbalance makes Vzz more positive, but uneven p orbitals, which aren't counted, often outweigh it.", "The gradient at Pt1, Pt2 and Pt3 is what is left of large parts that cancel.", "At Ba, Ag, Sn1 and Sn2, a coarser mesh of k-points may change the gradient by up to a quarter, or by 0.04 × 10²¹ V/m² where it is small.", "We haven't compared a gradient at Pt1, Pt2 and Pt3 with measurement, so the known error doesn't cover it."]}, "run_times": {"this_property": ["r²SCAN single point with electric field gradients (10 atoms, 1,620 k-points): 3.0 min on 4 vCPUs (Intel Xeon).", "r²SCAN single point with electric field gradients on a coarser k-mesh as a check (10 atoms, 768 k-points): 1.9 min on 4 vCPUs (Intel Xeon).", "r²SCAN single point (10 atoms, 384 k-points): 47 s on 4 vCPUs (AMD EPYC).", "Together these used 23 vCPU-minutes."]}}